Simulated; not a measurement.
{"title": "Electromigration barriers: the Cu adatom on Cu2Al3(10-10)", "crystal": {"formula": "Cu2Al3", "structure": "D513", "space group": "P-3m1 (164)", "r²SCAN conventional cell's edges in Å, and its angles": [4.102, 4.102, 4.992, 90.0, 90.0, 120.0]}, "face": "An ideal cut, bare and relaxed, with no search for a reconstruction or segregation. It has Al and Cu outermost. Of this plane's 3 ideal cuts it's the lowest in r²SCAN, at the exact composition. Those cuts are all between whole layers. A face with only part of its top layer wasn't among them, and can be lower.", "method": "Plane-wave PAW DFT, in a periodic slab of 84 atoms, 8.3 Å thick, with its lowest layers held, about 15 Å of vacuum and a dipole correction, at the perfect crystal's lattice at 0 K, with no spin–orbit coupling or zero-point energy. The learned potential PET-MAD proposed the starting structures, and gives none of the values. Structures and vibrations are r²SCAN's, without spin, with 0.25 eV of Gaussian smearing and k-points about 0.26 Å⁻¹ apart. Energies are single points on an interpolated mesh that is twice as fine, extrapolated from 0.15 eV of smearing to none, each with a search for lower electronic and magnetic states at 0.31 Å⁻¹. PBEsol and RPBE take those structures, scaled to their own volumes of the crystal. The smooth cutoff's middle is 450 eV in r²SCAN and 360 eV in the others. The vibrations of the saddle of hop 1 were run separately, in 4 minutes on an H100, and aren't among its listed runs.", "lab_check": "This method missed its lab check. The main method differed from 11 measured barriers of a metal's own adatom, on faces of Al, Cu, Ir, Rh and W, by 22% on average (9 too high), and gave no value for 1 more. Our limit for passing is 20%. Vacancies, formation energies and compounds' faces are unchecked.", "our_tests": "In r²SCAN, on pure metals, larger slabs moved 47 defects' easiest barriers on average by 5% of their mean size (0.29 eV at most, and 8 by over 10%), their formation energies by 10% (0.22 eV, and 22), and 39 activation energies by 4% (0.28 eV, and 7). Denser k-points moved barriers and activation energies by under 1% on average, and δD's prefactor by up to twofold. Compounds' faces weren't tested so. A search can miss a lower form or route. ", "about": "As this defect travels it carries 1 Cu atom with it. A migration barrier is the highest saddle of the lowest route found on which the defect advances without end, over the lowest form that has the same atoms, which needn't lie on that route. How much it carries depends on its number too, so the activation energy adds its formation energy, with atoms taken from or given to the bulk. That is an effective energy at 300 °C, with the chemical potentials that the bulk's single defects set at the exact composition. δD is its number per area in equilibrium, with its vibrations' entropy, times its diffusion coefficient and an atom's volume, on a terrace with no steps or thermal expansion. Neither δD nor the activation energy is given where it forms for under 0.15 eV in this slab, since a face with so cheap a defect wouldn't stay as it was cut. Rates are from classical harmonic transition-state theory, with the forms in equilibrium with each other, and are poor for barriers under about 0.15 eV. All methods use r²SCAN's vibrations of all the free atoms, in which any mode under 0.6 THz counts as that, but for a saddle's unstable one. Diffusion is that of a walk on the listed hops. A hop with no prefactor of its own takes that of r²SCAN's limiting one, and a form with no vibrations of its own takes the entropy of r²SCAN's lowest. The walk's count of parallel paths can be threefold off. The temperatures stand for a working chip, an accelerated test and the hottest step in making its wiring, at zero pressure. The current's force isn't calculated here. Lengths are in Å, volumes in Å³, charges in e and moments in μB. Directions have three indices. Bader charges are rough, and are left out where the program found their basins unstable. In r²SCAN the Cu adatom on (10-10) rests at 0 K as Cu on Al's site and Al adatom, which is 0.38 eV lower, and its barrier counts from there.", "search": {"about": "The potential tried the extra atom's hops, alone and in exchange with a neighbour. The defect could have at most two further misplaced atoms or empty sites, within about 5 Å, and no deeper than 1.6 Å. That width left out its displaced neighbours. A second search, from another seed, went on from the first. It sought no saddle over 7 eV. r²SCAN screened the likely hops by single points, and refined the lowest routes by climbing-image elastic bands.", "on the potential": {"forms": 5, "elastic bands": 56}, "in r²SCAN": {"single points": 13, "relaxations": 5, "elastic bands": 5}}, "effective formation energy of its lowest form, eV": {"r²SCAN": 0.4, "RPBE": 0.4}, "supercell": [[12.3051, 0.0, 0.0], [0.0, 9.9833, 0.0], [0.0, 0.0, 23.0]], "top layers of the clean face, in r²SCAN": {"Al": {"mean Bader charge": 1.26}, "Cu": {"mean Bader charge": -1.68}}, "forms, with energies over each method's lowest": [{"form": 1, "energy, eV": {"r²SCAN": 0.0, "PBEsol": 0.0, "RPBE": 0.0}, "in r²SCAN": {"parts": [{"part": "Cu on Al's site", "site's depth under the top": 1.0, "neighbours": {"Cu": "1 at 2.52, 1 at 2.59, 1 at 2.61, 2 at 2.70", "Al": "3 at 2.56, 1 at 2.69, 2 at 2.78"}, "Bader charge": -0.6}, {"part": "Al adatom", "height over the top": 1.02, "straight beneath": "Al, 6.9 down", "neighbours": {"Cu": "2 at 2.38, 1 at 2.55, 1 at 2.69", "Al": "2 at 2.97"}, "Bader charge": 1.05}], "the parts' distances from each other, from an antisite's lattice site": [2.55], "structure": {"elements, in order": "Al18Cu12Al30Cu25", "positions": [[2.0509, 1.7482, 6.5], [0.0, 3.2434, 7.6841], [2.0509, 0.0, 8.8681], [2.0509, 6.7399, 6.5], [0.0, 8.2351, 7.6841], [2.0509, 4.9917, 8.8681], [6.1526, 1.7482, 6.5], [4.1017, 3.2434, 7.6841], [6.1526, 0.0, 8.8681], [6.1526, 6.7399, 6.5], [4.1017, 8.2351, 7.6841], [6.1526, 4.9917, 8.8681], [10.2543, 1.7482, 6.5], [8.2034, 3.2434, 7.6841], [10.2543, 0.0, 8.8681], [10.2543, 6.7399, 6.5], [8.2034, 8.2351, 7.6841], [10.2543, 4.9917, 8.8681], [2.0509, 4.1946, 6.5], [0.0, 0.797, 7.6841], [2.0509, 9.1863, 6.5], [0.0, 5.7887, 7.6841], [6.1526, 4.1946, 6.5], [4.1017, 0.797, 7.6841], [6.1526, 9.1863, 6.5], [4.1017, 5.7887, 7.6841], [10.2543, 4.1946, 6.5], [8.2034, 0.797, 7.6841], [10.2543, 9.1863, 6.5], [8.2034, 5.7887, 7.6841], [0.0039, 1.777, 10.0305], [2.0509, 3.1812, 11.4365], [0.01, 0.1674, 12.5161], [0.1499, 3.1214, 14.5952], [-0.0272, 6.7642, 10.046], [2.0509, 8.1974, 11.245], [-0.0212, 5.019, 12.4505], [2.051, 6.794, 13.708], [0.0588, 8.2652, 14.8059], [4.0979, 1.7769, 10.0304], [6.1461, 3.2367, 11.3874], [4.0919, 0.1676, 12.5161], [6.1866, 1.77, 13.7837], [3.9519, 3.121, 14.5948], [4.129, 6.7642, 10.046], [6.1496, 8.2383, 11.4015], [4.123, 5.019, 12.4505], [6.1443, 6.7598, 13.812], [4.0433, 8.265, 14.8058], [8.2034, 1.7832, 10.0508], [10.2608, 3.2368, 11.3874], [8.2035, 0.0282, 12.5019], [10.2205, 1.7701, 13.784], [8.2034, 3.2489, 14.8688], [8.2035, 6.7836, 10.0593], [10.2573, 8.2384, 11.4014], [8.2035, 4.9943, 12.5162], [10.2628, 6.7599, 13.8119], [8.2035, 8.227, 14.8112], [2.051, 0.2557, 15.7933], [0.0035, 4.2353, 10.1053], [2.0509, 0.7237, 11.1845], [2.051, 4.3536, 13.6955], [-0.0827, 0.7067, 14.8491], [-0.0195, 9.2417, 10.1273], [2.0509, 5.7226, 11.2441], [2.0511, 9.2178, 13.4614], [0.0361, 5.7263, 14.7064], [4.0982, 4.2352, 10.1053], [6.1542, 0.7721, 11.2589], [6.1211, 4.2701, 13.7996], [4.1847, 0.7064, 14.849], [4.1212, 9.2417, 10.1273], [6.1653, 5.7719, 11.2668], [6.1431, 9.2722, 13.7708], [4.0659, 5.7261, 14.7064], [8.2034, 4.2498, 10.1447], [10.2527, 0.7722, 11.2589], [10.2859, 4.2702, 13.7997], [8.2034, 0.7384, 14.7587], [8.2034, 9.2457, 10.135], [10.2416, 5.772, 11.2668], [10.2639, 9.2723, 13.7709], [8.2036, 5.7315, 14.7535], [2.0507, 1.7493, 13.5584]]}}}, {"form": 2, "energy, eV": {"r²SCAN": 0.38, "PBEsol": 0.42, "RPBE": 0.21}, "in r²SCAN": {"parts": [{"part": "Cu adatom", "height over the top": 0.95, "straight beneath": "Al, 6.9 down", "neighbours": {"Cu": "1 at 2.36, 2 at 2.48", "Al": "2 at 2.61, 1 at 2.71"}}]}}, {"form": 3, "energy, eV": {"r²SCAN": 0.52, "PBEsol": 0.55, "RPBE": 0.29}, "in r²SCAN": {"parts": [{"part": "Cu adatom", "height over the top": 1.0, "straight beneath": "Al, 2.3 down", "neighbours": {"Al": "1 at 2.34, 2 at 2.49", "Cu": "2 at 2.54, 1 at 3.03"}}]}}], "hops, with energies likewise": [{"hop": 1, "from form": 2, "to form": 3, "moves": ["Cu goes 2.25 Å"], "saddle, eV": {"r²SCAN": 0.71, "PBEsol": 0.73, "RPBE": 0.51}, "r²SCAN Vineyard prefactor from form 1, THz": 1.7}, {"hop": 2, "from form": 3, "to form": 2, "moves": ["Cu goes 2.75 Å"], "saddle, eV": {"r²SCAN": 0.77, "PBEsol": 0.84, "RPBE": 0.5}, "r²SCAN Vineyard prefactor from form 1, THz": 1.0}, {"hop": 3, "from form": 2, "to form": 2, "moves": ["Cu goes 2.41 Å, from off the sites to Cu's site", "Cu goes 2.41 Å, from Cu's site to off the sites"], "saddle, eV": {"r²SCAN": 0.93, "PBEsol": 0.91, "RPBE": 0.65}, "r²SCAN Vineyard prefactor from form 1, THz": 3.6}], "directions": {"along [010]": {"the hops in one period of r²SCAN's route, each in some orientation and sense": [3], "limiting hop": {"r²SCAN": 3, "PBEsol": 3, "RPBE": 3}, "migration barrier, eV": {"r²SCAN": 0.93, "PBEsol": 0.91, "RPBE": 0.65, "spread": "0.28 eV, or 34% of their mean size"}, "form 1 isn't on this route, whose barrier from its own lowest form is, in eV": {"r²SCAN": 0.55, "PBEsol": 0.49, "RPBE": 0.44}, "activation energy, with its formation, eV": {"r²SCAN": 1.33, "PBEsol": 1.24, "RPBE": 1.05, "spread": "0.28 eV, or 23% of their mean size"}, "rates": {"r²SCAN unstable mode, i THz": 0.9, "r²SCAN Vineyard prefactor from form 1, in the fixed cell, THz": 3.6, "log10 of the passages over one such saddle each way, per second, over the number of defects in the lowest form": {"100 °C": {"r²SCAN": 0.0, "PBEsol": 0.3, "RPBE": 3.8, "spread": 3.8}, "300 °C": {"r²SCAN": 4.4, "PBEsol": 4.6, "RPBE": 6.8, "spread": 2.4}, "400 °C": {"r²SCAN": 5.6, "PBEsol": 5.7, "RPBE": 7.7, "spread": 2.1}}}, "log10 of the defect's own diffusion coefficient at 300 °C, in cm²/s": {"r²SCAN": -10.4, "PBEsol": -10.2, "RPBE": -8.0}, "log10 of δD, in cm³/s": {"100 °C": {"r²SCAN": -27.7, "PBEsol": -26.5, "RPBE": -23.9, "spread": 3.8}, "300 °C": {"r²SCAN": -21.4, "PBEsol": -20.7, "RPBE": -19.0, "spread": 2.4}, "400 °C": {"r²SCAN": -19.7, "PBEsol": -19.1, "RPBE": -17.6, "spread": 2.1}}, "limiting saddle, in r²SCAN": {"moving atoms": [{"element": "Cu", "off the straight line": 0.42, "neighbours": {"Cu": "1 at 2.32, 1 at 2.42, 1 at 2.91", "Al": "1 at 2.41, 1 at 2.61, 1 at 2.63, 1 at 2.87"}, "Bader charge": -0.6}, {"element": "Cu", "off the straight line": 0.42, "neighbours": {"Cu": "1 at 2.32, 1 at 2.42, 1 at 2.91", "Al": "1 at 2.41, 1 at 2.61, 1 at 2.63, 1 at 2.87"}, "Bader charge": -0.6}], "structure": {"elements, in order": "Al18Cu12Al30Cu25", "positions": [[2.0509, 1.7482, 6.5], [0.0, 3.2434, 7.6841], [2.0509, 0.0, 8.8681], [2.0509, 6.7399, 6.5], [0.0, 8.2351, 7.6841], [2.0509, 4.9917, 8.8681], [6.1526, 1.7482, 6.5], [4.1017, 3.2434, 7.6841], [6.1526, 0.0, 8.8681], [6.1526, 6.7399, 6.5], [4.1017, 8.2351, 7.6841], [6.1526, 4.9917, 8.8681], [10.2543, 1.7482, 6.5], [8.2034, 3.2434, 7.6841], [10.2543, 0.0, 8.8681], [10.2543, 6.7399, 6.5], [8.2034, 8.2351, 7.6841], [10.2543, 4.9917, 8.8681], [2.0509, 4.1946, 6.5], [0.0, 0.797, 7.6841], [2.0509, 9.1863, 6.5], [0.0, 5.7887, 7.6841], [6.1526, 4.1946, 6.5], [4.1017, 0.797, 7.6841], [6.1526, 9.1863, 6.5], [4.1017, 5.7887, 7.6841], [10.2543, 4.1946, 6.5], [8.2034, 0.797, 7.6841], [10.2543, 9.1863, 6.5], [8.2034, 5.7887, 7.6841], [-0.0165, 1.7677, 10.0414], [2.0488, 3.249, 11.2547], [-0.0405, 0.0134, 12.4738], [1.8832, 1.818, 13.5195], [0.0078, 3.2245, 14.8894], [-0.0007, 6.7628, 10.0547], [2.054, 8.2208, 11.352], [0.0013, 4.9579, 12.4991], [2.0783, 6.7458, 13.7707], [0.0101, 8.2046, 14.8086], [4.1017, 1.7691, 10.0272], [6.1546, 3.249, 11.2547], [4.1016, 0.2491, 12.7497], [6.32, 1.818, 13.5195], [4.1017, 2.9433, 14.7515], [4.1017, 6.7805, 10.0607], [6.1494, 8.2208, 11.352], [4.1017, 4.9318, 12.483], [6.125, 6.7457, 13.7707], [4.1016, 8.3577, 14.8556], [8.2199, 1.7677, 10.0413], [10.2543, 3.2186, 11.4219], [8.2439, 0.0134, 12.4739], [10.2542, 1.7342, 13.8634], [8.1956, 3.2246, 14.8894], [8.2041, 6.7628, 10.0547], [10.2542, 8.2144, 11.3894], [8.2021, 4.9579, 12.4991], [10.2543, 6.7259, 13.7867], [8.1933, 8.2046, 14.8084], [-0.0165, 4.239, 10.1239], [2.0726, 0.7533, 11.2344], [2.0711, 4.2631, 13.7634], [0.0881, 0.7183, 14.7595], [-0.0119, 9.2272, 10.1142], [2.0547, 5.7572, 11.2738], [1.9874, 9.2103, 13.6381], [0.0238, 5.7118, 14.7345], [4.1017, 4.2453, 10.0987], [6.1307, 0.7533, 11.2345], [6.1322, 4.2631, 13.7632], [5.2629, 0.6615, 15.3446], [4.1017, 9.2629, 10.1983], [6.1488, 5.7571, 11.2738], [6.216, 9.2101, 13.6381], [4.1016, 5.6944, 14.7207], [8.2199, 4.239, 10.1239], [10.2543, 0.7643, 11.2466], [10.2543, 4.2541, 13.8084], [8.1152, 0.7184, 14.7596], [8.2153, 9.2273, 10.1142], [10.2542, 5.7478, 11.2591], [10.2543, 9.2514, 13.8105], [8.1796, 5.7119, 14.7345], [2.9403, 0.6618, 15.3446]]}}}, "across [010]": {"the hops in one period of r²SCAN's route, each in some orientation and sense": [2, 1], "limiting hop": {"r²SCAN": 2, "PBEsol": 2, "RPBE": 1}, "migration barrier, eV": {"r²SCAN": 0.77, "PBEsol": 0.84, "RPBE": 0.51, "spread": "0.33 eV, or 47% of their mean size"}, "form 1 isn't on this route, whose barrier from its own lowest form is, in eV": {"r²SCAN": 0.39, "PBEsol": 0.42, "RPBE": 0.3}, "activation energy, with its formation, eV": {"r²SCAN": 1.17, "PBEsol": 1.17, "RPBE": 0.91, "spread": "0.26 eV, or 24% of their mean size"}, "rates": {"r²SCAN unstable mode, i THz": 1.7, "r²SCAN Vineyard prefactor from form 1, in the fixed cell, THz": 1.0, "prefactor in a method with another limiting hop or lowest form, from r²SCAN's vibrations of those, as used, THz": {"RPBE": 1.7}, "log10 of the passages over one such saddle each way, per second, over the number of defects in the lowest form": {"100 °C": {"r²SCAN": 1.6, "PBEsol": 0.6, "RPBE": 5.3, "spread": 4.7}, "300 °C": {"r²SCAN": 5.2, "PBEsol": 4.6, "RPBE": 7.7, "spread": 3.1}, "400 °C": {"r²SCAN": 6.2, "PBEsol": 5.7, "RPBE": 8.4, "spread": 2.7}}}, "log10 of the defect's own diffusion coefficient at 300 °C, in cm²/s": {"r²SCAN": -9.5, "PBEsol": -10.0, "RPBE": -7.2}, "log10 of δD, in cm³/s": {"100 °C": {"r²SCAN": -26.0, "PBEsol": -26.0, "RPBE": -22.5, "spread": 3.5}, "300 °C": {"r²SCAN": -20.5, "PBEsol": -20.5, "RPBE": -18.2, "spread": 2.3}, "400 °C": {"r²SCAN": -19.0, "PBEsol": -19.0, "RPBE": -17.1, "spread": 1.9}}, "limiting saddle, in r²SCAN": {"moving atoms": [{"element": "Cu", "off the straight line": 0.07, "neighbours": {"Al": "2 at 2.37, 1 at 2.58", "Cu": "1 at 2.42"}, "Bader charge": -0.8}], "structure": {"elements, in order": "Al18Cu12Al30Cu25", "positions": [[2.0509, 1.7482, 6.5], [0.0, 3.2434, 7.6841], [2.0509, 0.0, 8.8681], [2.0509, 6.7399, 6.5], [0.0, 8.2351, 7.6841], [2.0509, 4.9917, 8.8681], [6.1526, 1.7482, 6.5], [4.1017, 3.2434, 7.6841], [6.1526, 0.0, 8.8681], [6.1526, 6.7399, 6.5], [4.1017, 8.2351, 7.6841], [6.1526, 4.9917, 8.8681], [10.2543, 1.7482, 6.5], [8.2034, 3.2434, 7.6841], [10.2543, 0.0, 8.8681], [10.2543, 6.7399, 6.5], [8.2034, 8.2351, 7.6841], [10.2543, 4.9917, 8.8681], [2.0509, 4.1946, 6.5], [0.0, 0.797, 7.6841], [2.0509, 9.1863, 6.5], [0.0, 5.7887, 7.6841], [6.1526, 4.1946, 6.5], [4.1017, 0.797, 7.6841], [6.1526, 9.1863, 6.5], [4.1017, 5.7887, 7.6841], [10.2543, 4.1946, 6.5], [8.2034, 0.797, 7.6841], [10.2543, 9.1863, 6.5], [8.2034, 5.7887, 7.6841], [-0.0063, 1.7746, 10.0429], [2.0509, 3.2313, 11.3246], [0.0023, 0.038, 12.491], [2.0509, 1.7831, 13.7296], [-0.1141, 3.2251, 14.8528], [-0.0011, 6.7681, 10.0468], [2.0509, 8.2314, 11.3597], [-0.0191, 4.9936, 12.4827], [2.051, 6.7684, 13.7357], [0.0102, 8.2149, 14.8013], [4.1081, 1.7746, 10.0429], [6.1696, 3.2327, 11.349], [4.0996, 0.038, 12.491], [6.1582, 1.7451, 13.7414], [4.2161, 3.2251, 14.8529], [4.1028, 6.7681, 10.0468], [6.1455, 8.223, 11.3872], [4.1209, 4.9936, 12.4827], [6.1496, 6.7427, 13.7867], [4.0917, 8.2149, 14.8013], [8.2035, 1.7728, 10.0386], [10.2373, 3.2327, 11.349], [8.2035, -0.017, 12.4944], [10.2487, 1.7451, 13.7414], [8.2035, 3.2152, 14.806], [8.2034, 6.7691, 10.054], [10.2614, 8.223, 11.3873], [8.2035, 5.0153, 12.4764], [10.2574, 6.7427, 13.7868], [8.2035, 8.208, 14.8288], [-0.0044, 4.2416, 10.1173], [2.051, 0.7652, 11.2405], [2.0509, 4.311, 13.6247], [0.0149, 0.7347, 14.7401], [-0.0024, 9.2356, 10.1249], [2.0509, 5.7602, 11.2532], [2.0509, 9.2743, 13.7541], [0.0296, 5.7163, 14.7415], [4.1062, 4.2416, 10.1174], [6.1536, 0.766, 11.2566], [6.1708, 4.2708, 13.7402], [4.0869, 0.7347, 14.7401], [4.1041, 9.2355, 10.1249], [6.1505, 5.7606, 11.2599], [6.1496, 9.2493, 13.7787], [4.0724, 5.7163, 14.7415], [8.2034, 4.2425, 10.1134], [10.2534, 0.766, 11.2567], [10.2361, 4.2708, 13.7403], [8.2035, 0.7233, 14.7313], [8.2034, 9.2339, 10.1333], [10.2563, 5.7606, 11.2599], [10.2574, 9.2493, 13.7788], [8.2035, 5.7136, 14.73], [2.0511, 3.2968, 15.8175]]}}}}, "for reference, copper's adatom on (111), calculated alike": {"migration barrier, eV": {"r²SCAN": 0.05, "PBEsol": 0.05, "RPBE": 0.05}, "activation energy, with its formation, eV": {"r²SCAN": 0.94, "PBEsol": 0.99, "RPBE": 0.75}}, "doubts": ["Some of these results are doubtful; see the notes after them."], "notes_on_the_results": {"doubts": ["On the potential it also had a lower form that was too wide, deep or tangled to be followed.", "In r²SCAN the Al adatom on (10-10) forms for under 0.15 eV, so in equilibrium this face wouldn't stay as it was cut.", "In r²SCAN the Cu vacancy on (10-10) forms for under 0.15 eV, so in equilibrium this face wouldn't stay as it was cut."]}, "run_times": ["r²SCAN relaxation of the crystal, and its stresses in each functional, in the DFT code (5 atoms): 95 s on 16 vCPUs (AMD EPYC).", "r²SCAN relaxation of the clean face in the DFT code (14 atoms): 13 s on 16 vCPUs (AMD EPYC).", "r²SCAN relaxation, 9 runs (84 to 85 atoms): 8 to 13 s each on one H100.", "r²SCAN single point, with a search for lower electronic states, in the DFT code, 7 runs (84 to 85 atoms): 20 to 28 s each on one H100.", "PBEsol single point, with a search for lower electronic states, in the DFT code, 7 runs (84 to 85 atoms): 13 to 20 s each on one H100.", "RPBE single point, with a search for lower electronic states, in the DFT code, 7 runs (84 to 85 atoms): 13 to 33 s each on one H100.", "r²SCAN vibrations in the DFT code (84 atoms): 51 s on one H100.", "search for forms and paths on a learned potential, 2 runs (85 atoms): 388 to 1,170 s each on 16 vCPUs (AMD EPYC, Intel Xeon).", "r²SCAN single points on proposed structures in the DFT code, 5 runs (85 atoms): 12 to 18 s each on one H100.", "r²SCAN climbing-image elastic band in the DFT code, 4 runs (85 atoms): 308 to 655 s each on 16 vCPUs (AMD EPYC, Intel Xeon).", "r²SCAN climbing-image elastic band in the DFT code (85 atoms): 27 s on one H100.", "r²SCAN vibrations, for some of the atoms, in the DFT code, 9 runs (85 atoms): 76 to 112 s each on one H100."]}